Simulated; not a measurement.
{"step": "Al(dmap)Cl2* → AlCl2* + dmap*", "abbreviations": {"dmap": "1-dimethylamino-2-propoxide, C5H12NO"}, "face": "θ-CuAl₂(101)", "about": "Part of a network of reactions for the thermal atomic layer deposition of CuAl2 on itself. The slab was cut from the crystal at rev-vdW-DF2's lattice (a = 6.044, c = 4.870 Å), and is 6.3 Å thick, with its lowest 42% of atoms held and Al and Cu outermost. In rev-vdW-DF2 its surface energy is 20% above that of the lowest face that was tried, (001), at chemical potentials midway between those of the film's equilibria with its two neighbouring solids. In rev-vdW-DF2's tests of this slab with Cl, CO and an adatom, a finer k-mesh than the energies' moved an energy of adsorption by up to 0.03 eV (2.5%), a wider cell (where the site was the same) by 0.01 eV (1.1%), and more held layers by 0.11 eV (10.4%), where the percentages are of those energies' mean size. By rev-vdW-DF2's static energies this ending would take up more Al even at the film's Al-poor limit, so a lone fragment here binds to a face that would probably be partly covered. The film is taken to be this form of the crystal, though it may grow in another, or be amorphous.", "method": "Plane-wave PAW DFT in our DFT code. rev-vdW-DF2 made the structures and vibrations, from starts that learned potentials proposed, and r²SCAN+rVV10, optB88-vdW and RPBE are single points on those structures. optB88-vdW is close kin to rev-vdW-DF2, so their agreement shows little, and RPBE has no dispersion, so it binds large fragments too weakly. A star marks what is adsorbed. Each fragment is alone in its cell on a clean face, where a film that grows is crowded and rough. Energies are electronic, with no zero-point energy unless they say so. The slab is Al64Cu32, with its lowest 40 atoms held, in a cell of 1.88 nm² by 25 Å, with a dipole correction. Its k-mesh is 2×2 shifted for structures and 2×2 shifted for energies, which are extrapolated from a Gaussian smearing of 0.2 eV. Each energy had a search for lower electronic states. rev-vdW-DF2's also tested for a magnet, and the other methods have spin only where it found one. Wavenumbers are with the slab held still, so by the reduced mass the stretch of a bond to one of its atoms is too low, by up to about half where that atom is much the lighter. Reactants and products are each at their lowest found, and apart, from runs that aren't among those timed here. Free molecules and solids were relaxed in rev-vdW-DF2 too, in cells and meshes of their own, and each method has one cutoff for them and the slab. Atoms count as bonded within 1.22 times the sum of their covalent radii plus 0.1 Å, and hollows of different stacking aren't told apart.", "search": "The learned potential PET-MAD began 32 scans, and refined the lowest, which it also tried at 24 other places. Another learned potential climbed from 32 copies of the lowest tops. DFT tried 4 of the lowest paths, and a lower one may exist. Moves between sites and conformers are taken to be faster than the step. One calculator jumped between all these structures, which is the likely cause of any warning on its trajectory's energy.", "known_errors": ["Against 15 barriers of small molecules on Ru, Rh, Ir and NiAl, derived from measurements (three are those of functionals that match molecular beams, one of them RPBE), the mean absolute error was 0.41 eV (46% of the mean size) in rev-vdW-DF2, 0.50 (55%) in r²SCAN+rVV10, 0.35 (39%) in optB88-vdW and 0.16 (18%) in RPBE. On average rev-vdW-DF2 put the 7 from the gas 0.56 eV (77%) too low, the 5 splittings on the surface 0.29 eV (31%) too low and the 3 recombinations 0.28 eV (22%) too high. In rev-vdW-DF2, 29 differences between them of over 0.2 eV (0.87 on average) were 58% off, and 86% had the right sign. So rev-vdW-DF2 missed our pass mark (0.2 eV and 25%, with differences under 50% off and 85% right in sign). RPBE met it. Trends between faces are barely tested. No measured case had a halogen, a precursor or a large ligand, or was on Mo or a silicide.", "In all 26 whole reactions that were checked against tabulated enthalpies (of metal halides, carbonyls and RuO₄), all four methods put the way from the gaseous precursor to the film too far uphill, by a mean 1.6 to 1.9 eV a molecule (47% to 57% of the mean size). Their spread doesn't show this error, and how it's shared among the steps is unknown.", "A random 162 steps were searched again on PET-MAD alone, about three times as hard and from another seed. In rev-vdW-DF2 its top was over 0.1 eV lower (about 14% of a typical barrier) in 24, and that much higher in 11. Only 10 of the lower ones were converged saddles that lead to the products, and those were at most 0.5 eV lower.", "As a test of the program alone, VASP made r²SCAN+rVV10 single points on the same structures for 1099 steps of smaller fragments without spin. Its barriers differed from our DFT code's by a mean 0.004 eV (0.6% of their mean size), and by at most 0.03."], "outcome": "The top is a saddle that was converged on DFT's forces, with a negative curvature along its mode. DFT relaxations from its two sides gave the structures before and after it. Those could stop at 0.05 eV/Å, so either may be a shelf and no true minimum.", "top_above_the_reactants_eV": {"rev-vdW-DF2": 1.43, "r²SCAN+rVV10": 1.55, "optB88-vdW": 1.42, "RPBE": 1.31, "range": "0.24 eV, 17% of their mean size (0.13 eV without RPBE)"}, "top_above_the_free_molecule_eV": {"rev-vdW-DF2": -0.26, "r²SCAN+rVV10": -0.4, "optB88-vdW": -0.36, "RPBE": 1.02, "range": "1.42 eV, 278% of their mean size (0.14 eV without RPBE)", "signs": "differ, but only by RPBE's"}, "reaction_energy_eV": {"rev-vdW-DF2": 0.58, "r²SCAN+rVV10": 0.77, "optB88-vdW": 0.59, "RPBE": 0.62, "range": "0.19 eV, 30% of their mean size (0.19 eV without RPBE)", "signs": "agree"}, "rates": {"about": "By transition-state theory, at kT/h over the highest in free energy of the top and the two sides, with no tunnelling, diffusion or count of equivalent paths. Where two fragments meet, a constant is per site, and is to be multiplied by both coverages. The adsorbate's atoms vibrate harmonically on a rigid slab, with imaginary modes and those under 50 cm⁻¹ raised to that, which understates the entropy of what is loosely bound.", "°C": [200, 300, 400], "forward": {"rev-vdW-DF2_zero_point_change_to_the_top_eV": -0.07, "rev-vdW-DF2_prefactor_over_the_top_at_300_°C_per_s": "2.9e+13", "log10_rate_constant_per_s": {"rev-vdW-DF2": [-1.0, 1.5, 3.4], "r²SCAN+rVV10": [-2.3, 0.5, 2.5], "optB88-vdW": [-0.9, 1.7, 3.5], "RPBE": [0.2, 2.6, 4.3], "range": [2.5, 2.1, 1.8], "range_without_RPBE": [1.4, 1.2, 1.0]}}, "backward": {"rev-vdW-DF2_zero_point_change_to_the_top_eV": -0.03, "rev-vdW-DF2_prefactor_over_the_top_at_300_°C_per_s": "1.1e+13", "log10_rate_constant_per_s": {"rev-vdW-DF2": [4.3, 5.9, 7.0], "r²SCAN+rVV10": [5.0, 6.5, 7.5], "optB88-vdW": [4.5, 6.0, 7.1], "RPBE": [6.0, 7.3, 8.1], "range": [1.7, 1.4, 1.1], "range_without_RPBE": [0.7, 0.6, 0.5]}}, "from_the_gas": {"about": "Of an ideal gas that is trapped at every collision, and then either leaves or takes this step, on 15 sites a nm².", "collisions_per_site_and_s_at_10_Pa": [5700.0, 5200.0, 4800.0], "log10_chance_per_collision": {"rev-vdW-DF2": [-1.8, -2.2, -2.4], "r²SCAN+rVV10": [-0.5, -0.9, -1.3], "optB88-vdW": [-0.8, -1.3, -1.6], "RPBE": [-15.4, -13.4, -11.9], "range": [14.9, 12.5, 10.6], "range_without_RPBE": [1.3, 1.3, 1.1]}}}, "in_rev-vdW-DF2": {"apart": {"Al(dmap)Cl2*": "Al to 1 Al and 1 Cu; O to 1 Al; Cl to 1 Al", "AlCl2*": "Al to 1 Al and 1 Cu; Cl to 1 Al", "dmap*": "O to 2 Al; N to 1 Al"}, "along_the_path": {"before": {"eV_against_the_top_on_the_structures_mesh": -1.41, "parting_Al1–N12_Å": 2.08, "bonded": "Al to 1 Al and 1 Cu; O to 1 Al; Cl to 1 Al"}, "top": {"eV_against_the_top_on_the_structures_mesh": 0.0, "parting_Al1–N12_Å": 3.45, "bonded": "Al to 2 Al and 1 Cu; O to 1 Al and 1 Cu; Cl to 1 Al"}, "after": {"eV_against_the_top_on_the_structures_mesh": -0.46, "parting_Al1–N12_Å": 4.13, "bonded": "Al to 2 Al and 1 Cu; O to 1 Al and 1 Cu; N to 1 Al"}}, "at_the_top": {"bonds_to_the_slab_Å": {"Al1–Cu(s)": [2.38], "Al1–Al(s)": [2.75, 3.11], "O8–Al(s)": [1.77], "O8–Cu(s)": [2.15], "Cl21–Al(s)": [2.72]}, "own_bonds_Å": {"C2–C6": 1.52, "C6–O8": 1.44, "C6–C9": 1.53, "C9–N12": 1.46, "N12–C13": 1.46, "N12–C17": 1.46, "Al1–Cl21": 2.22, "Al1–Cl22": 2.15}, "bader_charge_e": -0.83, "bader_charges_e": {"Al1": 1.66, "C2": 0.02, "C6": 0.49, "O8": -1.33, "C9": 0.33, "N12": -0.98, "C13": 0.32, "C17": 0.32, "Cl21": -0.84, "Cl22": -0.82}, "work_function_eV": {"clean": 4.58, "with_it": 4.32}, "d_band_centre_of_the_bonded_atoms_when_clean_eV": -3.3, "largest_move_of_a_slab_atom_Å": 0.25, "wavenumbers_cm-1": "48i 27 34 45 63 74 74 86 101 115 121 140 172 196 216 231 243 272 297 362 388 391 402 470 479 523 544 829 863 905 931 1022 1033 1048 1072 1083 1117 1141 1188 1254 1270 1297 1326 1352 1369 1385 1410 1422 1425 1432 1437 1442 1446 1462 2805 2825 2843 2884 2934 2961 2966 2995 3002 3007 3017 3018", "structure_Å": "Al1 0.00 0.00 1.60; C2 -0.39 -5.27 3.19; H3 -0.28 -6.16 2.55; H4 0.59 -4.78 3.26; H5 -0.69 -5.61 4.19; C6 -1.42 -4.31 2.62; H7 -2.38 -4.84 2.49; O8 -0.99 -3.90 1.31; C9 -1.59 -3.13 3.57; H10 -2.04 -3.54 4.51; H11 -0.60 -2.73 3.83; N12 -2.39 -2.03 3.04; C13 -2.38 -0.89 3.96; H14 -2.89 -0.03 3.49; H15 -1.35 -0.61 4.20; H16 -2.90 -1.12 4.91; C17 -3.76 -2.43 2.77; H18 -3.80 -3.25 2.04; H19 -4.29 -2.77 3.70; H20 -4.33 -1.58 2.36; Cl21 -0.22 2.04 2.45; Cl22 1.26 -1.11 2.94; Al(s) 1.10 -0.06 -0.93; Cu(s) -1.46 -0.27 -0.27; Al(s) -1.52 2.23 0.06; Cu(s) -1.05 -5.34 -0.29; Al(s) -1.25 -2.65 0.08"}}, "notes": ["Whatever has over nine atoms other than H is in a wider cell than the rest. Each energy is taken against its own cell's clean slab.", "No barrier was sought between the gas and its adsorbed state."], "run_times": ["a search for a fragment's poses with the learned potential PET-MAD (118 atoms): 1,077 s on 16 vCPUs (Intel Xeon).", "a search for a step's saddles with the learned potential PET-MAD (118 atoms): 3,128 s on 16 vCPUs (Intel Xeon).", "rev-vdW-DF2 search for a saddle and its ends in our DFT code, with the learned potential PET-MAD choosing the steps, 3 runs (118 atoms): 1,100 to 4,247 s each on 16 vCPUs (AMD EPYC, Intel Xeon).", "rev-vdW-DF2 relaxation of a slab in our DFT code (96 atoms): 142 s on 16 vCPUs (Intel Xeon).", "rev-vdW-DF2 single point on a slab in our DFT code, with a search for lower electronic states, 3 runs (96 to 118 atoms): 40 to 267 s each on 16 vCPUs (Intel Xeon).", "r²SCAN+rVV10 single point on a slab in our DFT code, with a search for lower electronic states, 2 runs (96 to 118 atoms): 136 to 165 s each on 16 vCPUs (AMD EPYC, Intel Xeon).", "optB88-vdW single point on a slab in our DFT code, with a search for lower electronic states, 2 runs (96 to 118 atoms): 31 to 62 s each on 16 vCPUs (AMD EPYC).", "RPBE single point on a slab in our DFT code, with a search for lower electronic states, 2 runs (96 to 118 atoms): 27 to 104 s each on 16 vCPUs (AMD EPYC, Intel Xeon).", "searches for saddles and their ends with a learned potential, and not DFT (118 atoms): 33 s on one shared H100.", "rev-vdW-DF2 relaxation of a held top in our DFT code, with the learned potential PET-MAD choosing the steps (118 atoms): 97 s on 16 vCPUs (AMD EPYC).", "rev-vdW-DF2 force constants of an adsorbate by finite differences in our DFT code, 4 runs (118 atoms): 781 to 1,180 s each on 16 vCPUs (AMD EPYC, Intel Xeon)."]}